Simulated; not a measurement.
{"formula": "Ba2FeScAsO3", "space_group": "P4/nmm", "property": "relaxed structure and formation energy", "method": {"name": "r²SCAN", "program": "dft", "known_error": "On oxides and halides in our tests, it missed measured formation enthalpies by 0.07 eV per atom and volumes by 1% on average. Its competing phases and elements may have used any of our builds. Put on one zero, their energies agreed within 0.13 meV per atom in nine of ten, but about one magnetic run in fifty ended in another state."}, "notes": ["A learned potential took the relaxation's first steps, and DFT finished it. No distortion of lower symmetry was looked for, except any that an order of spins or orbitals brings, so the crystal may be unstable against one.", "The hull is built from a list of measured and predicted phases of these elements, in the same method. Most of those were relaxed by a learned potential and then loosely by DFT, which in a few left the potential's cell as it was.", "In our tests the cohesive energies of 22 transition metals missed by 0.4 eV per atom on average, and a compound carries its elements' errors in proportion.", "A label such as Ba1 counts that element's sites, in the structure's order.", "Our list of phases has no other structure of this formula, so none was compared.", "Its gap is called direct or indirect in the zone of the magnetic cell, which is twice as large as the crystal's primitive cell and folds its bands.", "In square sheets of Fe in tetrahedra, r²SCAN gives moments that are too large, and often a gap. Real crystals with such sheets are mostly metals, with smaller moments or, as in FeSe and LiFeAs, no magnetic order.", "r²SCAN can choose the wrong magnetic order, or give one to a crystal that really has none."], "caution": "Some of these results are doubtful; see the notes after them.", "structure": {"origin_choice": 2, "cell": {"a": 4.147, "c": 16.851}, "sites": [["Ba", "2c", 0.25, 0.25, 0.1878], ["Ba", "2c", 0.25, 0.25, 0.4144], ["Fe", "2a", 0.75, 0.25, 0], ["Sc", "2c", 0.25, 0.25, 0.6889], ["As", "2c", 0.25, 0.25, 0.9198], ["O", "2c", 0.25, 0.25, 0.5718], ["O", "4f", 0.75, 0.25, 0.2914]], "relaxed_in": "r²SCAN", "before_relaxation": {"source": "a calculated one from the Materials Project", "space_group": "P4/nmm", "origin_choice": 2, "cell": {"a": 4.227, "c": 17.149}, "sites": [["Ba", "2c", 0.25, 0.25, 0.1919], ["Ba", "2c", 0.25, 0.25, 0.4149], ["Fe", "2a", 0.75, 0.25, 0], ["Sc", "2c", 0.25, 0.25, 0.6866], ["As", "2c", 0.25, 0.25, 0.9114], ["O", "2c", 0.25, 0.25, 0.5712], ["O", "4f", 0.75, 0.25, 0.2946]]}}, "values": {"formation_energy_eV_per_atom": -2.543, "energy_above_hull_meV_per_atom": 0, "cohesive_energy_eV_per_atom": 5.56, "band_gap_eV": 0.59, "gap_is_direct": false, "least_direct_gap_eV": 0.67, "density_g_per_cm3": 5.71, "volume_Å3_per_atom": 18.11, "magnetic_order": "antiferromagnetic", "kind_of_order_is_decided_in_this_method": true, "net_moment_μB_per_formula_unit": 0.0, "dimensions_of_bonding": 3, "is_polar": false, "nearest_neighbours_Å": {"Sc–O": 1.97, "Fe–As": 2.47, "Ba–O": 2.65}, "neighbours": {"Ba1": "4 O at 2.71 Å and 4 As at 3.45 Å [BaO₄As₄ square antiprism]", "Ba2": "9 O (1 at 2.65, 4 at 2.93 and 4 at 2.94 Å)", "Fe": "4 As at 2.47 Å and 4 Fe at 2.93 Å [FeAs₄ tetrahedron, angles 107 to 114°]", "Sc": "5 O (1 at 1.97 and 4 at 2.10 Å) [ScO₅ square pyramid]", "As": "4 Fe at 2.47 Å and 4 Ba at 3.45 Å", "O1": "1 Sc at 1.97 Å and 5 Ba (1 at 2.65 and 4 at 2.94 Å)", "O2": "2 Sc at 2.10 Å (162° apart) and 4 Ba (2 at 2.71 and 2 at 2.93 Å)"}, "shortest_distances_of_other_pairs_Å": {"Ba–Sc": 3.41, "Ba–Fe": 3.78, "Ba–Ba": 3.82}, "lowest_mixture_of_other_formulas": [{"formula": "Ba3Sc2O6", "space_group": "I4/mmm", "share_of_atoms": 0.688, "formation_energy_eV_per_atom": -3.325, "structure_is_from": "OQMD"}, {"formula": "BaFe2As2", "space_group": "I4/mmm", "share_of_atoms": 0.312, "formation_energy_eV_per_atom": -0.684, "structure_is_from": "the Materials Project"}], "energy_above_that_mixture_meV_per_atom": -44}, "measured": ["Measurements find no magnetic order, down to 4.2 K, by Mössbauer spectroscopy, on a polycrystal (Tegel et al., arXiv:0904.0479, 2009).", "The measured quadrupole splitting of its Fe atoms is 0.2 mm/s, at 4.2 K, by Mössbauer spectroscopy, on a polycrystal (Tegel et al., arXiv:0904.0479, 2009)."], "notes_on_the_results": {"notes": ["Through its 4 As and 4 O, Ba1 shares faces with 5 Ba, edges with 4 Fe and 4 Sc, and corners with 8 Ba and 8 Fe. Through its 9 O, Ba2 shares faces with 5 Ba and 4 Sc, edges with 4 Ba, and corners with 8 Ba and 1 Sc. Through its 4 As, Fe shares edges with 4 Ba and 4 Fe, and corners with 8 Ba and 4 Fe (Fe–As–Fe 114°). Through its 5 O, Sc shares faces with 4 Ba, edges with 4 Ba, and corners with 1 Ba and 4 Sc (Sc–O–Sc 162°).", "The formation energy is relative to bcc Ba, ferromagnetic bcc Fe, hcp Sc (ferromagnetic in r²SCAN, unlike the real metal; the moments lower that metal by about 40 meV per Sc atom), black As (not its usual form) and O₂ molecules.", "The relaxed crystal is itself among the listed phases, one from the Materials Project, and the Materials Project or the COD lists a sample in its space group.", "In its magnetic order, a distortion strains the crystal by up to 0.5%, which is averaged out in the structure that is given."]}, "run_times": {"relaxation_and_ground_state": ["The learned potential PET-OMat, first guess at the structure, which DFT may not use (16 atoms): 7 s on 4 vCPUs (Intel Xeon).", "r²SCAN single point, 2 runs (16 atoms): 20 s (32 k-points, spin-polarised) and 20 s (196 k-points, light settings) on 4 vCPUs (AMD EPYC).", "r²SCAN single point, 13 runs (spin-polarised): from 14 s (16 atoms, 256 k-points, light settings) to 65 s (32 atoms, 128 k-points, light settings) on 16 vCPUs, summing to 7.0 min.", "r²SCAN relaxation, 2 runs (spin-polarised): 27 s (16 atoms, 243 k-points, 6 steps) and 67 s (32 atoms, 49 k-points, 7 steps) on 16 vCPUs (AMD EPYC).", "r²SCAN single point (64 atoms, 64 k-points, spin-polarised, light settings): 2.6 min on 16 vCPUs (AMD EPYC).", "r²SCAN single point with band energies, 2 runs (32 atoms, 80 k-points, spin-polarised): 45 s (bands at 9 k-points) and 62 s (bands at 54 k-points) on 16 vCPUs (AMD EPYC).", "Together these used 3.5 vCPU-hours."]}}